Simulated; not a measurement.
{"formula": "V6CoPd", "space_group": "Pm-3", "property": "plasma frequency and Fermi velocity", "method": {"name": "r²SCAN", "program": "The DFT code and BoltzTraP2 26.3.1", "known_error": "In our tests on 28 metals, its plasma frequencies missed the measured ones by 13% in the median and were mostly too high, most of all in the magnets Fe and FeSn, at 1.7 and 2.6 times the measured."}, "notes": ["BoltzTraP2 interpolated the bands from 295 irreducible k-points. The sums over the Fermi surface are at 300 K, without spin–orbit coupling. The plasma frequency is Drude's, unscreened. All electrons are taken to have one mean free path λ, which isn't calculated. Correlations that make electrons heavier are left out.", "These are the figures of the magnetic order that is given, and can change much with that order.", "The remaining notes are on the crystal's structure and ground state.", "r²SCAN puts the magnetic metals Cr, Fe and Co too low in energy beside many of their compounds, so one that has been made can seem unstable, most of all where that element is among its competing phases.", "r²SCAN can give a metal moments that are too large, or that the real one lacks, and can choose the wrong order."], "values": {"plasma_frequency_eV": 2.89, "rms_fermi_velocity_1e5_m_per_s": 2.16, "resistivity_times_mean_free_path_1e-16_ohm_m2": 14.8, "spin_polarisation_of_current_percent": -33}, "structure": {"cell": {"a": 4.705}, "sites": [["V", "6f", 0.2437, 0, 0.5], ["Co", "1a", 0, 0, 0], ["Pd", "1b", 0.5, 0.5, 0.5]], "relaxed_in": "r²SCAN", "starting_structure": "a calculated one, made by putting other elements into a structure from the Materials Project or the Crystallography Open Database and relaxing it with the learned potential PET-OMat"}, "ground_state": {"method": "r²SCAN", "program": "dft", "energy_above_hull_meV_per_atom": 26, "magnetic_order": "ferromagnetic"}, "notes_on_the_results": {"notes": ["The mean plasma frequency is 1.67 eV for the majority spin and 2.36 eV for the minority spin, which add in squares. In these sums the two spins have 0.55 and 0.35 states per eV and atom, with root-mean-square velocities of 1.59 and 2.83 × 10⁵ m/s. With one relaxation time, the current's spin polarisation is 33%, in favour of the minority spin."]}, "run_times": {"this_property": ["r²SCAN single point with band energies (8 atoms, 864 k-points, bands at 48 k-points, spin-polarised): 24 s on 4 vCPUs (AMD EPYC).", "r²SCAN single point with band energies, 4 runs (8 atoms, 864 k-points, spin-polarised): from 14 s (bands at 121 k-points) to 25 s (bands at 320 k-points) on 16 vCPUs (AMD EPYC), summing to 74 s.", "BoltzTraP2, band interpolation and Boltzmann transport, 3 runs (8 atoms): from 7 s (16 bands, 48 irreducible k-points) to 10 s (17 bands, 295 irreducible k-points) on 4 vCPUs (AMD EPYC), summing to 26 s.", "Together these used 23 vCPU-minutes."]}}